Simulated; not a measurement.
{"formula": "Hf2Ru5SiB2", "space_group": "P4/mbm", "property": "plasma frequency and Fermi velocity", "method": {"name": "r²SCAN", "program": "The DFT code and BoltzTraP2 26.3.1", "known_error": "In our tests on 28 metals, its plasma frequencies missed the measured ones by 13% in the median and were mostly too high, most of all in the magnets Fe and FeSn, at 1.7 and 2.6 times the measured."}, "notes": ["BoltzTraP2 interpolated the bands from 220 irreducible k-points. The sums over the Fermi surface are at 300 K, without spin–orbit coupling. The plasma frequency is Drude's, unscreened. All electrons are taken to have one mean free path λ, which isn't calculated. Correlations that make electrons heavier are left out."], "structure": {"cell": {"a": 9.24, "c": 3.025}, "sites": [["Hf", "4g", 0.1754, 0.6754, 0], ["Ru", "2c", 0, 0.5, 0.5], ["Ru", "8j", 0.069, 0.2111, 0.5], ["Si", "2a", 0, 0, 0], ["B", "4g", 0.3756, 0.8756, 0]], "relaxed_in": "r²SCAN", "starting_structure": "a calculated one from the Alexandria database"}, "values": {"plasma_frequency_eV": 3.44, "rms_fermi_velocity_1e5_m_per_s": 4.02, "resistivity_times_mean_free_path_1e-16_ohm_m2": 19.2, "lowest_plasma_frequency_eV": 2.23, "highest_plasma_frequency_eV": 5.05, "resistivity_times_mean_free_path_along_best_axis_1e-16_ohm_m2": 10.0, "resistivity_times_mean_free_path_along_worst_axis_1e-16_ohm_m2": 35.3}, "ground_state": {"method": "r²SCAN", "program": "dft", "energy_above_hull_meV_per_atom": 0, "magnetic_order": "none"}, "notes_on_the_results": {"notes": ["The plasma frequency is 2.23 eV in the ab plane and 5.05 along c, with a root mean square of 3.44. On their own k-mesh, these sums have 0.36 states per eV and atom at the Fermi level.", "The resistivity times λ is 35.3 × 10⁻¹⁶ Ω m² in the ab plane and 10.0 along c, with a harmonic mean of 19.2."]}, "run_times": {"this_property": ["r²SCAN single point with band energies, 5 runs (20 atoms, 162 k-points): from 13 s (bands at 45 k-points) to 48 s (bands at 320 k-points) on 16 vCPUs (AMD EPYC), summing to 2.3 min.", "BoltzTraP2, band interpolation and Boltzmann transport, 3 runs (20 atoms, 10 bands): from 3 s (45 irreducible k-points) to 4 s (220 irreducible k-points) on 4 vCPUs (AMD EPYC), summing to 10 s.", "Together these used 38 vCPU-minutes."]}}